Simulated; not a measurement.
{"formula": "BaCaTe4", "space_group": "P4/nbm", "property": "point defect", "of": {"defect": "Br on Te's site"}, "method": {"name": "HSE06 supercell at one k-point, with the atoms held where r²SCAN+rVV10 left them after a search in PBEsol, and corrected for its size", "program": "VASP 6.6.1, with our DFT code for the band gap and the permittivities, and pydefect 0.10.1 for the correction", "known_error": "Twenty donors' levels were 0.13 eV from measured ones on average, but the eight deeper than 0.1 eV were 0.3 off and the worst 1.2."}, "notes": ["Charges from +1 to −1 were calculated, in a supercell of 48 atoms whose images lie 13.0 Å apart. There, at one mean-value k-point, away from Γ, VASP relaxed eleven defect structures with PBEsol, and then, with r²SCAN+rVV10, the best at each charge that the defect held. A relaxation stops, often at its first step in the second functional, once it is predicted to gain under 4 meV more in the first or 8 meV in the second, and that gain is counted. One that runs out of steps may have up to 50 meV left. The size correction (after Kumagai and Oba) uses a static permittivity of 10.6 to 14.0 by axis.", "Only the nearest neighbours are listed, so longer bonds may be left out."], "caution": "The crystal's structure or ground state is in some doubt; see the notes after the results.", "structure": {"origin_choice": 2, "cell": {"a": 7.005, "c": 8.461}, "sites": [["Ba", "2a", 0.25, 0.25, 0], ["Ca", "2b", 0.25, 0.25, 0.5], ["Te", "8m", 0.1091, 0.8909, 0.2734]], "relaxed_in": "r²SCAN+rVV10", "starting_structure": "a calculated one from the Alexandria database"}, "values": {"host_band_gap_eV": 0.85, "stable_charges": [0, -1], "transition_levels": [{"charges": "0/-1", "above_valence_band_eV": 0.07, "below_conduction_band_eV": 0.79}]}, "ground_state": {"method": "r²SCAN+rVV10", "program": "our DFT code", "energy_above_hull_meV_per_atom": 34, "magnetic_order": "none"}, "notes_on_the_results": {"notes": ["VASP then ran HSE06 on four of the defect's structures and on the perfect cell, with the atoms held. Those are the states that were stable in r²SCAN or might become so, and the hybrid hasn't tested any other charge. The valence-band top is the perfect cell's highest level, moved by r²SCAN's step from its k-point to the true top, and the gap of 0.9 eV is HSE06's by our DFT code. These values leave out spin–orbit coupling, which narrows the ground state's gap by 0.05 eV.", "As the Fermi level rises through the gap, the defect's charge goes from 0 to −1. (0/−1) lies 0.07 eV above the valence-band top and 0.79 eV below the conduction-band bottom. No positive state was found to be stable in the gap (though the crossing (+1/0) lies only 0.07 eV inside the valence band).", "Counting from the valence-band top, the study from r²SCAN+rVV10's energies, in the same gap, has (0/−1) shallow, about 0.03 eV from the valence-band top by a hydrogen-like model.", "At a charge of 0, with one unpaired electron and 58% of the atoms' spin on one Te, it has 2 Ca at 3.12 to 3.17 Å, 4 Te at 3.28 to 3.79 Å and 2 Ba at 3.41 to 3.46 Å, where Te had 4 Te at 2.79 to 3.82 Å, 2 Ca at 3.31 Å and 2 Ba at 3.56 Å, and lies 0.3 Å off the site. At a charge of −1, it has 2 Ca at 3.04 Å, 2 Ba at 3.40 Å and 3 Te at 3.42 to 3.54 Å, where Te had 1 Te at 2.79 Å, 2 Ca at 3.31 Å and 2 Ba at 3.56 Å, and lies 0.5 Å off the site.", "The remaining notes are on the crystal's structure and ground state.", "In r²SCAN+rVV10, a gap as narrow as this crystal's is often half the real one, or less."]}, "run_times": {"this_property": ["Our DFT code, r²SCAN single point, 2 runs (12 atoms): 8 s (36 k-points) and 15 s (96 k-points) on 4 vCPUs.", "Our DFT code, r²SCAN single point with band energies, 3 runs (12 atoms): from 11 s (54 k-points, bands at 4 k-points) to 2.0 min (64 k-points, bands at 39 k-points) on 4 vCPUs, summing to 2.4 min.", "Our DFT code, HSE06 single point with band energies (12 atoms, 32 k-points, bands at 1 k-point): 91 s on 16 vCPUs (Intel Xeon 6975P-C).", "Our DFT code, r²SCAN DFPT Γ-point phonons, permittivity and Born charges with their ground state (12 atoms, 64 k-points, further k-points of its own for the field's response): 81 s on 16 vCPUs (AMD EPYC).", "pydefect, finite-size charge corrections, 12 runs: 2 to 3 s each on 4 vCPUs (AMD EPYC), summing to 35 s.", "Its runs, timed or not, include those on the perfect crystal, and the semilocal search for the defect's structures."]}}